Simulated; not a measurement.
{"formula": "Zr2Si", "space_group": "Pnma", "property": "altermagnetism and spin splitting", "method": {"name": "r²SCAN", "program": "The DFT code and BoltzTraP2 26.3.1", "known_error": "Its classing of a given order agreed with a second analysis for all 137 antiferromagnets in our tests, and r²SCAN overstated the largest splitting by 40% in the one metal that we set against photoemission (Yang et al., arXiv:2405.12575)."}, "caution": "The crystal's structure or ground state is in some doubt; see the notes after the results.", "values": {"is_altermagnet": true, "largest_spin_moment_within_a_sphere_μB": 0.19, "wave_type": "d", "mean_splitting_in_the_top_1_eV_of_filled_states_eV": 0.032, "mean_splitting_in_the_bottom_1_eV_of_empty_states_eV": 0.042, "largest_splitting_in_those_filled_states_eV": 0.332, "largest_spin_polarisation_of_a_current_percent": 8, "is_clearly_below_other_sorts_of_order": false, "best_other_order_less_best_altermagnet_meV_per_magnetic_atom": -1.7}, "structure": {"cell": {"a": 7.122, "b": 3.869, "c": 8.649}, "sites": [["Zr", "4c", 0.0429, 0.25, 0.1664], ["Zr", "4c", 0.1355, 0.25, 0.5646], ["Si", "4c", 0.2428, 0.25, 0.8669]], "relaxed_in": "r²SCAN", "starting_structure": "a calculated one from the Open Quantum Materials Database"}, "ground_state": {"method": "r²SCAN", "program": "dft", "energy_above_hull_meV_per_atom": 122, "magnetic_order": "antiferromagnetic", "kind_of_order_is_decided_in_this_method": false}, "notes_on_the_results": {"notes": ["In the calculated order, spins are parallel out to 3.87 Å, and opposed in all of the Zr2–Zr2 pairs at 4.79 Å and in all at 5.01 Å. An element's sites are numbered as they come in the structure. The real crystal's pattern can be another.", "It is an altermagnet, of d-wave type. No translation or inversion takes one spin's atoms to the other's, but a twofold screw rotation does. So the two spins' bands are split, with a sign that changes across two surfaces through Γ. Of the orders that were searched, the best that isn't an altermagnet lies within 4 meV per magnetic atom of it, which is too close to rank. An order that alternates from cell to cell is no altermagnet. For each of the 7 distinct ways to double the cell, the one that is most like this order was also run, with no atom moved from this order's own relaxed structure. The lowest of those, which alternates across the (001) planes, lies within 4 meV per magnetic atom of it, which is too close to rank. The energy that is given for the best other order counts the lowest of the doubled cells too.", "The splittings leave out spin–orbit coupling, and are between each band and the same band of the other spin at its k-point. A mean splitting is over a mesh of 1,009 k-points that is skewed to keep off the planes where symmetry allows no splitting. The largest splitting found in the top 1 eV of the filled states is 0.33 eV, between −0.09 and +0.24 eV from the Fermi level, at a point near k = (0.35, 0.01, 0.2). Bands are paired in order of energy, which understates a splitting where they cross. By BoltzTraP2, at 300 K and with one relaxation time for both spins, a current is polarised by up to 8%, one way roughly along [1 0 1] and the other way roughly along [1 0 −1]. Here k is in the reciprocal axes of the conventional cell.", "The remaining notes are on the crystal's structure and ground state.", "The crystal's relaxation moved far from the starting structure.", "The crystal lies 122 meV per atom above another structure of this formula, a measured one (COD 2310931) in space group I4/mcm.", "The magnetic order is undecided, since the lowest states are too close to rank with confidence. DFT often gives a metal weak moments that the real one lacks, so this one's may not be real."]}, "run_times": {"this_property": ["r²SCAN single point with band energies (12 atoms, 360 k-points, bands at 504 k-points, spin-polarised): 48 s on 16 vCPUs (Intel Xeon).", "BoltzTraP2, band interpolation and Boltzmann transport for one spin (12 atoms, 10 bands, 252 irreducible k-points): 2 s on 16 vCPUs (AMD EPYC).", "r²SCAN single point, 11 runs (spin-polarised): from 18 s (12 atoms, 192 k-points) to 99 s (24 atoms, 96 k-points) on 16 vCPUs (Intel Xeon), summing to 7.9 min.", "Together these used 2.3 vCPU-hours."]}}